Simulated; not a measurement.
{"formula": "LiZrNiAl", "space_group": "F-43m", "property": "effective masses", "method": {"name": "r²SCAN without spin–orbit coupling or phonons, as the bare bands' conductivity masses, averaged over each edge's carriers at 300 K", "program": "The DFT code and BoltzTraP2 26.3.1", "known_error": "We have no test on the edges of a gap that may lie between d levels, whose masses depend strongly on the functional."}, "notes": ["The distance to the next band is the least at one k-point, among the states within 0.1 eV of the edge.", "Coordinates of k are in the reciprocal axes of the conventional cell.", "The remaining notes are on the crystal's structure and ground state.", "In an intermetallic compound, boride, carbide or silicide of a transition metal, the gap in r²SCAN can be too wide as well as too narrow."], "caution": "Some of these results are doubtful; see the notes after them.", "structure": {"cell": {"a": 6.128}, "sites": [["Li", "4a", 0, 0, 0], ["Zr", "4c", 0.25, 0.25, 0.25], ["Ni", "4b", 0.5, 0.5, 0.5], ["Al", "4d", 0.75, 0.75, 0.75]], "relaxed_in": "r²SCAN", "starting_structure": "a calculated one from the Alexandria database"}, "values": {"electron_mass_mₑ": 1.1, "electron_density_of_states_mass_mₑ": 4.5, "effective_density_of_conduction_states_at_300_K_per_cm3": 2.4e+20, "conduction_bottom_at": "X", "distance_to_the_next_conduction_band_eV": 1.21, "hole_mass_mₑ": 1.5, "hole_density_of_states_mass_mₑ": 6.0, "effective_density_of_valence_states_at_300_K_per_cm3": 3.7e+20, "valence_top_at": "W", "distance_to_the_next_valence_band_eV": 0.42}, "ground_state": {"method": "r²SCAN", "program": "dft", "energy_above_hull_meV_per_atom": 0, "magnetic_order": "none"}, "notes_on_the_results": {"notes": ["HSE06 puts the conduction bottom near k = (0.86, 0, 0), so the electrons' masses may differ from these.", "HSE06 puts the valence top near k = (0.36, 0.36, 0), so the holes' masses may differ from these."]}, "run_times": {"this_property": ["r²SCAN single point with band energies, 7 runs (4 atoms, 7×7×7 k-mesh): from 4 s (bands at 45 k-points) to 10 s (bands at 320 k-points) on 4 vCPUs, summing to 47 s.", "BoltzTraP2, band interpolation and Boltzmann transport (4 atoms, 3 bands, 520 irreducible k-points): 48 s on 4 vCPUs (AMD EPYC).", "Together these used 6.3 vCPU-minutes."]}}